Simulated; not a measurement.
{"formula": "KAuNpS3", "space_group": "Cmcm", "property": "a calculation that gave no result", "of": {"calculation": "harmonic phonons", "settings": {"functional": "r2SCAN", "listed": true}}, "method": {"name": "harmonic phonons, for the crystal as relaxed in r²SCAN+rVV10", "program": "dft"}, "notes": ["The remaining notes are on the crystal's structure and ground state.", "A partly filled 5f shell has several states in r²SCAN, and a calculation can end in one that is up to 0.1 eV per atom above the lowest, with another gap and another ranking of the magnetic orders.", "The ground state's moments on neptunium are the spins alone, without the orbital moments that spin–orbit coupling brings. The real moments on neptunium, and their order, may be quite different, or they may vanish.", "r²SCAN puts the filled 5f levels of neptunium too high and the empty ones too low, so the real gap may be much wider than r²SCAN's.", "With spin–orbit coupling a gap in r²SCAN+rVV10 is usually too narrow, so it needn't be nearer the real one than the gap without.", "r²SCAN+rVV10 can choose the wrong magnetic order, or give one to a crystal that really has none."], "structure": {"cell": {"a": 4.056, "b": 13.873, "c": 10.331}, "sites": [["K", "4c", 0, 0.2606, 0.25], ["Au", "4c", 0, 0.5576, 0.25], ["Np", "4a", 0, 0, 0], ["S", "4c", 0, 0.9377, 0.25], ["S", "8f", 0, 0.3706, 0.5386]], "relaxed_in": "r²SCAN+rVV10", "starting_structure": "a calculated one from the Alexandria database"}, "ground_state": {"method": "r²SCAN+rVV10", "program": "dft", "energy_above_hull_meV_per_atom": 0, "magnetic_order": "antiferromagnetic"}, "notes_on_the_results": {"notes": ["It was stopped before it finished."]}, "run_times": {"this_calculation": ["r²SCAN+rVV10 single point, 15 runs (24 atoms, 96 k-points, spin-polarised): 20 to 83 min each on 16 vCPUs, summing to 12 h.", "r²SCAN+rVV10 single point, 36 runs (spin-polarised): from 15 min (24 atoms, 96 k-points) to 1.8 h (48 atoms, 48 k-points) on 32 vCPUs, summing to 34 h.", "r²SCAN+rVV10 single point, with its SCF unconverged, 29 runs (spin-polarised): from 15 min (24 atoms, 96 k-points) to 2.6 h (48 atoms, 48 k-points) on 16 vCPUs, summing to 35 h.", "PBEsol+U single point, 4 runs (24 atoms, spin-polarised): from 13 s (12 k-points, light settings) to 87 s (20 k-points) on 4 vCPUs, summing to 2.4 min.", "PBEsol+U single point, 2 runs (24 atoms, spin-polarised): 67 s (72 k-points) and 2.2 min (96 k-points) on 16 vCPUs (Intel Xeon).", "PBEsol+U search for the lowest filling of the orbitals, 2 runs (24 atoms, 6 k-points, spin-polarised, light settings): 18 s to 4.0 min each on 4 vCPUs.", "PBEsol+U relaxation (24 atoms, 40 k-points, spin-polarised, 8 steps): 3.0 min on 16 vCPUs (Intel Xeon).", "PBEsol+U single point with band energies, 3 runs (24 atoms, 72 k-points, spin-polarised): from 41 s (bands at 22 k-points) to 88 s (bands at 65 k-points) on 16 vCPUs (Intel Xeon), summing to 3.0 min.", "PBEsol+U DFPT permittivity and Born charges with their ground state (24 atoms, 48 k-points, 192-point k-mesh for the field's response in a reduced basis, spin-polarised): 12 min on 32 vCPUs (Intel Xeon).", "Together these used 1840 vCPU-hours."]}}